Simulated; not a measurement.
{"formula": "AgCuCdSiS4", "space_group": "I-4", "property": "shifts of the vibrations at Γ with pressure", "method": {"name": "harmonic modes at Γ, from force constants by perturbation theory in r²SCAN, in cells with 2% less and more volume, with the shape and atoms relaxed", "program": "The DFT code, with our own scripts for the modes and their slopes", "known_error": "In our tests on 14 insulators without moments, half of 62 measured slopes, all under 10 cm⁻¹ per GPa, were met within 0.4, and nine in ten within 1.1."}, "notes": ["A Grüneisen parameter is −d ln ν/d ln V, and a slope is that times the frequency over the bulk modulus, both at zero pressure and 0 K.", "Under 50 cm⁻¹ neither a Grüneisen parameter nor a slope counts as a value, since a small error in the forces can change them much.", "In our tests, two codes' Grüneisen parameters differed by up to 0.15 for lines above 170 cm⁻¹, and mostly by up to 0.4 for those from 90 to 150, and none under 90 was compared. For a line near 90 cm⁻¹ that pressure softens fast, they were −5.9 and −4.4.", "Polar modes are taken at their transverse frequencies.", "The remaining notes are on the crystal's structure and ground state.", "r²SCAN puts Cu's and Ag's filled d levels too high, so such a compound's gap is typically 0.6 to 1.1 eV too narrow, and can close."], "values": {"highest_mode_slope_cm-1_per_GPa": 7.6, "highest_mode_gruneisen_parameter": 1.11, "least_gruneisen_parameter_of_modes_from_50_cm-1": 0.3, "modes": [{"frequency_cm-1": 46, "symmetry": "E", "allowed_in": "Raman and infrared", "gruneisen_parameter": null, "slope_cm-1_per_GPa": null, "kinetic_energy_and_motion": "Cd 41%, Ag 37%"}, {"frequency_cm-1": 60, "symmetry": "B", "allowed_in": "Raman and infrared", "gruneisen_parameter": 0.5, "slope_cm-1_per_GPa": 0.4, "kinetic_energy_and_motion": "Ag 62%, Cu 22%"}, {"frequency_cm-1": 83, "symmetry": "B", "allowed_in": "Raman and infrared", "gruneisen_parameter": 0.3, "slope_cm-1_per_GPa": 0.4, "kinetic_energy_and_motion": "Cd 61%, Cu 20%"}, {"frequency_cm-1": 94, "symmetry": "E", "allowed_in": "Raman and infrared", "gruneisen_parameter": 1.7, "slope_cm-1_per_GPa": 2.2, "kinetic_energy_and_motion": "Cu 56%, Ag 27%"}, {"frequency_cm-1": 160, "symmetry": "B", "allowed_in": "Raman and infrared", "gruneisen_parameter": 2.5, "slope_cm-1_per_GPa": 5.5, "kinetic_energy_and_motion": "S 41%, Cu 36%"}, {"frequency_cm-1": 172, "symmetry": "E", "allowed_in": "Raman and infrared", "gruneisen_parameter": 2.3, "slope_cm-1_per_GPa": 5.5, "kinetic_energy_and_motion": "S 44%, Cd 18%, Cu 16%"}, {"frequency_cm-1": 245, "symmetry": "E", "allowed_in": "Raman and infrared", "gruneisen_parameter": 1.66, "slope_cm-1_per_GPa": 5.6, "kinetic_energy_and_motion": "S 84%"}, {"frequency_cm-1": 258, "symmetry": "A", "allowed_in": "Raman", "gruneisen_parameter": 1.66, "slope_cm-1_per_GPa": 5.9, "kinetic_energy_and_motion": "S 100%"}, {"frequency_cm-1": 279, "symmetry": "E", "allowed_in": "Raman and infrared", "gruneisen_parameter": 1.38, "slope_cm-1_per_GPa": 5.3, "kinetic_energy_and_motion": "S 81%"}, {"frequency_cm-1": 284, "symmetry": "A", "allowed_in": "Raman", "gruneisen_parameter": 1.27, "slope_cm-1_per_GPa": 5.0, "kinetic_energy_and_motion": "S 100%"}, {"frequency_cm-1": 289, "symmetry": "B", "allowed_in": "Raman and infrared", "gruneisen_parameter": 1.08, "slope_cm-1_per_GPa": 4.3, "kinetic_energy_and_motion": "S 84%"}, {"frequency_cm-1": 304, "symmetry": "B", "allowed_in": "Raman and infrared", "gruneisen_parameter": 1.39, "slope_cm-1_per_GPa": 5.8, "kinetic_energy_and_motion": "S 91%"}, {"frequency_cm-1": 384, "symmetry": "A", "allowed_in": "Raman", "gruneisen_parameter": 1.16, "slope_cm-1_per_GPa": 6.1, "kinetic_energy_and_motion": "S 100%"}, {"frequency_cm-1": 476, "symmetry": "E", "allowed_in": "Raman and infrared", "gruneisen_parameter": 1.21, "slope_cm-1_per_GPa": 8.0, "kinetic_energy_and_motion": "Si 61%, S 39%; stretches Si–S"}, {"frequency_cm-1": 497, "symmetry": "B", "allowed_in": "Raman and infrared", "gruneisen_parameter": 1.11, "slope_cm-1_per_GPa": 7.6, "kinetic_energy_and_motion": "Si 64%, S 36%; stretches Si–S"}], "bulk_modulus_GPa": 73, "percent_change_of_axes_for_1_percent_of_volume": {"a": 0.27, "c": 0.46}}, "structure": {"cell": {"a": 5.555, "c": 10.663}, "sites": [["Ag", "2a", 0, 0, 0], ["Cu", "2b", 0, 0, 0.5], ["Cd", "2c", 0, 0.5, 0.25], ["Si", "2d", 0, 0.5, 0.75], ["S", "8g", 0.1992, 0.2644, 0.6291]], "relaxed_in": "r²SCAN", "starting_structure": "a calculated one from the Open Quantum Materials Database"}, "ground_state": {"method": "r²SCAN", "program": "dft", "energy_above_hull_meV_per_atom": 11, "magnetic_order": "none"}, "notes_on_the_results": {"notes": ["A separate calculation of its harmonic spectrum, by frozen waves, found no imaginary mode at its own wavevectors."]}, "run_times": {"this_property": ["r²SCAN relaxation in a fixed cell, 5 runs (8 atoms, 245 k-points): from 8 s (1 step) to 11 s (3 steps) on 16 vCPUs (AMD EPYC), summing to 46 s.", "r²SCAN DFPT Γ-point phonons with their ground state, 4 runs (8 atoms): from 19 s (128 k-points) to 62 s (600 k-points) on 16 vCPUs (AMD EPYC), summing to 3.2 min.", "Together these used 64 vCPU-minutes."]}}